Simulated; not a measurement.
{"material": "amorphous SiO₂/largely crystalline HfO₂ with an oxide layer of 50% Al and 50% Ta, at 10.9×10¹⁴ cations/cm²", "family": "thinner and thicker dipole layers between amorphous silica and largely crystalline hafnia", "design": {"dopant": "Ta", "codopant": "Al", "share": 50, "cations": 12}, "added_cations_1e14_per_cm2": {"Al": 5.44, "Ta": 5.44}, "method": "Learned potentials made this structure. NEP89 quenched the two films, and PET-MAD relaxed them, and then, with every mass set to 25 u, melted the middle of the stack at 5000 K, held it at 3200 K for 4.5 ps, cooled it to 1400 K in 9 ps and then to 100 K, and relaxed it. r²SCAN at 500 eV (PAW, Γ point, dipole correction) then relaxed it for up to 12 steps, towards 0.12 eV/Å. Atoms tagged 0 stayed where the potentials put them, and those tagged 2 moved as one body. The undoped stacks' and crystalline oxides' values were calculated beforehand in the DFT code, with the same PAW files. A threshold shift is the vacuum step of a blank, which is the same stack with a layer of HfO₂, less this stack's. The blank's layer has as many cations as this one. What HSE06 adds to the blank is taken from a blank with eight. No cell was tested for whether bonds still join the silica to the hafnia.", "check_against_measurements": "At this dose the method failed its check. With La, Al and Y, mean shifts from the blank were 0.37 V off, where predicting no shift gives 0.29, though the three came out in the measured order. From the stack with no layer, which wasn't the check's zero, they were 0.20 V off. The measured values were interpolated or scaled from other doses, and the other elements and quantities are unchecked at this one. Measured with Al alone, in other stacks: +40 mV for each 10¹⁴/cm² (Suarez-Segovia et al., IEEE Electron Device Letters), and +0.12 V for 0.56 nm of its oxide (Zheng et al., IEEE Transactions on Electron Devices, 2022). Measured with Ta alone, in other stacks: about +0.1 V from a cap of unknown dose (Sato et al., VLSI Symposium 2008).", "limits": "There is no silicon channel, gate metal or fixed charge, and the layer was put at the interface by hand. The potentials have no explicit long-range electrostatics. PET-MAD's energies favour large dipoles more than r²SCAN's do, so it probably exaggerates differences between layers. The slab's free faces can set its gap. The melt's height is fixed by an assumed volume for each oxide, which the added thickness mostly repeats.", "note": "This is one small glass. Its step scatters from glass to glass by 0.6 to 1.2 V, depending on the layer, so only the mean of many is a prediction. A state's shares are as the DFT code divides it among the atoms, and another division would give other shares.", "zero_of_the_shifts": "The blank only adds HfO₂ to HfO₂, which should shift nothing, yet its vacuum step lies 0.41 ± 0.05 V from that of the stack with no layer, for an unknown cause. So the zero of these shifts is unsure by about that much, and those from the blank were mostly more negative than the measured ones.", "threshold_shift_of_all_cells_V": {"mean": 0.024, "standard_error": 0.073, "cells": 128, "mean_from_the_stack_with_no_layer": 0.434}, "r2SCAN": {"vacuum_step_hafnia_less_silica_eV": -1.33, "slab_gap_eV": 3.002, "highest_filled_state_shares": {"Si": 0.0, "O": 0.95, "Hf": 0.02, "Ta": 0.02, "Al": 0.01}, "lowest_empty_state_shares": {"Si": 0.0, "O": 0.35, "Hf": 0.07, "Ta": 0.57, "Al": 0.0}, "threshold_shift_V": -0.018, "largest_force_left_eV_per_angstrom": 0.07, "dopants": {"Al": {"effective_coordination_number": 3.87, "oxygen_bond_angstrom": 1.758, "share_of_its_oxygens_on_Si": 0.2, "share_of_its_oxygens_on_Hf": 0.25}, "Ta": {"effective_coordination_number": 5.1, "oxygen_bond_angstrom": 1.947, "share_of_its_oxygens_on_Si": 0.04, "share_of_its_oxygens_on_Hf": 0.52}}, "Si_O_Si_bridges": 46, "oxygens_on_one_Si": 4, "O_O_bonds": 0}, "structure_from_the_learned_potentials": {"cell_angstrom": [10.5, 10.5, 30.0], "elements": "Si O Si Si Si O O O O Si O O Si O O O O O Si O O Si O O Si Si O Si O Si O O O O Si O O Si O Si O O O Si Si O Si Si Si O Si O O O Si O O O O O O O O Si O O O O O Si O O O Hf Hf Hf Hf Hf Hf O Hf O Hf O O O O O Hf Hf O O O O Hf O O O Hf O O O O O Hf O O O O Hf Hf Hf Hf O O O O O O O O Hf O Hf O O O Hf O O O O Hf O O O O Hf O Hf O O Hf O O O Ta O Ta Al O Al Al O O O O Al O Al O O O O O Ta O Al O O O Ta O O O Ta O Ta O O", "tags": "111101100011101111100011001001100010010001111001001111000110010000110111121221211111212122211222211112121211212212112211112112211122112222221222111111111111111111111111111111111111", "positions_angstrom": [[9.183, 8.57, 11.6], [4.908, 8.256, 12.034], [6.369, 7.726, 11.567], [2.336, 7.378, 9.348], [8.864, 7.868, 6.208], [10.139, 2.262, 11.851], [1.366, 6.359, 10.142], [5.533, 2.681, 6.545], [7.373, 4.471, 5.905], [2.384, 2.802, 8.761], [3.1, 10.1, 12.517], [9.193, 3.834, 10.11], [5.398, 4.962, 11.729], [10.433, 10.126, 8.436], [4.656, 10.098, 10.31], [8.87, 1.16, 9.723], [9.066, 8.321, 10.001], [3.246, 1.687, 9.542], [7.906, 7.507, 9.234], [9.747, 3.645, 5.256], [7.304, 3.575, 8.35], [9.928, 2.061, 5.637], [4.906, 6.744, 17.572], [9.6, 10.142, 11.817], [4.35, 5.27, 8.665], [6.373, 3.944, 7.056], [2.674, 8.546, 10.41], [0.784, 9.171, 7.424], [3.167, 4.187, 8.546], [0.943, 6.385, 11.723], [0.47, 4.785, 11.832], [6.188, 0.344, 5.527], [8.029, 0.079, 7.372], [1.421, 7.861, 8.11], [0.078, 3.575, 10.849], [2.064, 2.247, 7.298], [4.922, 0.519, 7.879], [6.06, 2.051, 11.756], [10.311, 8.581, 6.287], [8.949, 4.845, 6.038], [3.718, 6.763, 8.745], [2.162, 6.807, 12.63], [10.226, 7.435, 12.082], [8.494, 4.539, 8.875], [4.665, 0.921, 9.43], [1.906, 10.106, 6.741], [2.13, 1.106, 6.164], [8.98, 1.067, 11.345], [5.07, 1.144, 6.379], [5.334, 5.141, 7.397], [3.4, 0.976, 13.359], [6.442, 6.182, 11.989], [5.771, 1.846, 10.158], [7.952, 5.919, 9.459], [7.746, 10.481, 5.766], [3.649, 1.097, 5.581], [9.071, 6.394, 5.533], [5.016, 4.996, 10.129], [6.267, 3.62, 11.989], [9.815, 1.931, 7.266], [0.899, 1.515, 5.166], [4.825, 1.53, 12.695], [9.45, 4.824, 7.595], [9.256, 0.728, 8.204], [8.181, 7.773, 7.693], [7.981, 8.925, 5.326], [4.205, 5.06, 12.784], [4.019, 4.312, 16.196], [8.751, 1.072, 5.049], [3.79, 9.234, 11.353], [6.51, 7.94, 9.939], [1.132, 3.089, 9.747], [1.754, 8.83, 21.058], [7.092, 9.049, 24.522], [5.238, 7.322, 19.542], [8.842, 6.464, 23.423], [5.339, 1.213, 23.42], [3.663, 4.642, 20.818], [5.339, 6.462, 23.424], [7.216, 0.271, 15.565], [7.259, 4.657, 20.913], [5.243, 1.28, 17.326], [9.024, 2.054, 19.434], [0.034, 8.548, 19.144], [1.838, 10.344, 24.891], [5.609, 3.578, 20.722], [0.094, 5.056, 22.944], [1.869, 6.08, 21.305], [0.091, 9.051, 24.523], [1.839, 6.463, 23.427], [0.087, 10.305, 22.938], [1.788, 0.872, 21.174], [3.419, 5.858, 19.261], [3.588, 10.3, 22.936], [0.091, 3.799, 24.524], [7.091, 2.326, 23.132], [1.838, 2.649, 24.948], [0.291, 3.899, 14.406], [6.523, 10.003, 17.283], [1.841, 9.857, 17.065], [8.722, 6.253, 21.293], [8.842, 7.9, 24.95], [7.129, 6.102, 19.383], [5.339, 10.341, 24.893], [7.006, 10.05, 20.784], [0.091, 7.582, 23.132], [8.941, 3.546, 21.313], [0.147, 0.574, 19.058], [8.838, 10.342, 24.897], [3.598, 9.925, 20.848], [8.841, 1.214, 23.422], [3.591, 9.049, 24.521], [0.123, 9.98, 20.845], [1.84, 7.903, 24.951], [5.342, 0.916, 21.179], [7.084, 0.852, 19.186], [7.092, 10.299, 22.937], [3.589, 7.575, 23.135], [5.399, 8.852, 21.061], [6.944, 8.698, 19.026], [5.276, 6.122, 21.235], [5.269, 2.09, 19.222], [0.09, 2.333, 23.13], [1.948, 2.101, 19.4], [8.784, 8.823, 20.888], [7.091, 7.576, 23.133], [8.837, 5.091, 24.894], [1.844, 7.289, 19.575], [8.897, 0.859, 21.167], [0.198, 3.155, 19.345], [5.34, 2.649, 24.947], [3.586, 5.048, 22.941], [0.205, 4.567, 20.905], [8.134, 3.854, 19.132], [7.088, 5.05, 22.939], [3.589, 2.326, 23.133], [5.338, 5.09, 24.897], [3.589, 3.798, 24.524], [8.842, 2.65, 24.95], [1.837, 1.215, 23.419], [4.261, 6.872, 15.103], [5.34, 7.9, 24.947], [7.09, 3.797, 24.522], [1.84, 5.092, 24.903], [1.465, 4.801, 17.188], [2.356, 1.879, 17.41], [8.887, 7.312, 19.652], [8.773, 1.78, 17.397], [7.725, 5.003, 17.636], [8.794, 7.879, 16.262], [1.93, 3.544, 21.08], [5.721, 7.07, 16.04], [0.253, 9.759, 17.754], [9.171, 4.382, 16.658], [3.595, 0.655, 14.95], [9.834, 6.767, 15.387], [3.565, 8.422, 19.474], [0.461, 2.346, 13.634], [2.011, 7.261, 17.575], [3.285, 6.163, 13.779], [4.72, 9.381, 17.002], [6.166, 3.716, 17.831], [2.059, 5.892, 15.083], [9.679, 1.497, 14.454], [3.628, 0.628, 19.228], [8.238, 1.773, 15.626], [6.877, 2.988, 15.21], [5.665, 3.872, 16.135], [6.629, 5.487, 16.069], [7.04, 8.21, 16.086], [10.451, 6.116, 19.561], [3.387, 0.413, 16.829], [2.088, 1.906, 13.253], [9.352, 9.414, 16.83], [8.665, 6.824, 17.735], [0.312, 5.175, 15.736], [3.615, 3.225, 19.301], [3.115, 5.916, 16.809], [7.686, 8.418, 12.246], [7.536, 1.353, 12.022]]}, "structure_after_r2SCAN": {"cell_angstrom": [10.5, 10.5, 30.0], "elements": "Si O Si Si Si O O O O Si O O Si O O O O O Si O O Si O O Si Si O Si O Si O O O O Si O O Si O Si O O O Si Si O Si Si Si O Si O O O Si O O O O O O O O Si O O O O O Si O O O Hf Hf Hf Hf Hf Hf O Hf O Hf O O O O O Hf Hf O O O O Hf O O O Hf O O O O O Hf O O O O Hf Hf Hf Hf O O O O O O O O Hf O Hf O O O Hf O O O O Hf O O O O Hf O Hf O O Hf O O O Ta O Ta Al O Al Al O O O O Al O Al O O O O O Ta O Al O O O Ta O O O Ta O Ta O O", "tags": "111101100011101111100011001001100010010001111001001111000110010000110111121221211111212122211222211112121211212212112211112112211122112222221222111111111111111111111111111111111111", "positions_angstrom": [[9.253, 8.469, 11.586], [4.96, 8.148, 11.964], [6.432, 7.627, 11.544], [2.316, 7.335, 9.339], [8.864, 7.868, 6.208], [10.241, 2.121, 11.791], [1.377, 6.292, 10.138], [5.533, 2.681, 6.545], [7.373, 4.471, 5.905], [2.384, 2.802, 8.761], [3.18, 9.957, 12.471], [9.205, 3.764, 10.115], [5.498, 4.837, 11.629], [10.433, 10.126, 8.436], [4.636, 10.01, 10.228], [8.863, 1.127, 9.718], [9.152, 8.219, 9.99], [3.29, 1.714, 9.549], [7.963, 7.456, 9.226], [9.747, 3.645, 5.256], [7.304, 3.575, 8.35], [9.928, 2.061, 5.637], [5.21, 6.089, 17.408], [9.683, 10.038, 11.753], [4.35, 5.27, 8.665], [6.373, 3.944, 7.056], [2.649, 8.469, 10.427], [0.784, 9.171, 7.424], [3.167, 4.187, 8.546], [0.991, 6.292, 11.734], [0.492, 4.71, 11.832], [6.188, 0.344, 5.527], [8.029, 0.079, 7.372], [1.421, 7.861, 8.11], [0.089, 3.507, 10.854], [2.064, 2.247, 7.298], [4.922, 0.519, 7.879], [6.176, 1.939, 11.739], [10.311, 8.581, 6.287], [8.949, 4.845, 6.038], [3.718, 6.763, 8.745], [2.226, 6.662, 12.649], [10.294, 7.355, 12.106], [8.517, 4.496, 8.883], [4.674, 0.884, 9.43], [1.906, 10.106, 6.741], [2.13, 1.106, 6.164], [9.054, 0.96, 11.317], [5.07, 1.144, 6.379], [5.334, 5.141, 7.397], [3.586, 0.769, 13.333], [6.487, 6.082, 11.98], [5.848, 1.72, 10.155], [8.002, 5.877, 9.478], [7.746, 10.481, 5.766], [3.649, 1.097, 5.581], [9.071, 6.394, 5.533], [5.133, 4.946, 10.043], [6.39, 3.517, 11.918], [9.815, 1.931, 7.266], [0.899, 1.515, 5.166], [4.979, 1.376, 12.685], [9.45, 4.824, 7.595], [9.256, 0.728, 8.204], [8.181, 7.773, 7.693], [7.981, 8.925, 5.326], [4.22, 4.824, 12.567], [4.286, 3.683, 15.988], [8.751, 1.072, 5.049], [3.839, 9.118, 11.291], [6.571, 7.889, 9.929], [1.123, 3.053, 9.725], [2.059, 8.111, 20.861], [7.415, 8.277, 24.325], [5.561, 6.646, 19.371], [9.165, 5.693, 23.226], [5.663, 0.441, 23.223], [3.969, 3.941, 20.622], [5.663, 5.691, 23.227], [7.514, -0.361, 15.354], [7.575, 3.94, 20.714], [5.558, 0.644, 17.158], [9.315, 1.373, 19.246], [0.347, 7.865, 18.947], [2.162, 9.572, 24.694], [5.935, 2.865, 20.538], [0.418, 4.284, 22.746], [2.18, 5.352, 21.105], [0.414, 8.28, 24.326], [2.163, 5.691, 23.23], [0.411, 9.534, 22.741], [2.109, 0.141, 20.994], [3.723, 5.162, 19.065], [3.912, 9.529, 22.739], [0.414, 3.028, 24.327], [7.415, 1.554, 22.935], [2.162, 1.878, 24.751], [0.365, 3.47, 14.248], [6.81, 9.384, 17.081], [2.106, 9.234, 16.847], [9.094, 5.482, 21.091], [9.165, 7.129, 24.753], [7.453, 5.442, 19.218], [5.663, 9.57, 24.696], [7.316, 9.338, 20.577], [0.415, 6.81, 22.935], [9.242, 2.788, 21.084], [0.447, -0.107, 18.88], [9.162, 9.57, 24.7], [3.91, 9.214, 20.652], [9.165, 0.442, 23.225], [3.914, 8.277, 24.324], [0.43, 9.271, 20.651], [2.164, 7.131, 24.754], [5.644, 0.183, 20.984], [7.402, 0.192, 19.014], [7.416, 9.527, 22.74], [3.913, 6.804, 22.938], [5.714, 8.132, 20.903], [7.178, 8.062, 18.825], [5.593, 5.396, 21.042], [5.574, 1.397, 19.056], [0.413, 1.562, 22.932], [2.24, 1.416, 19.253], [9.086, 8.084, 20.69], [7.415, 6.804, 22.936], [9.161, 4.32, 24.697], [2.172, 6.598, 19.388], [9.214, 0.118, 20.977], [0.497, 2.471, 19.148], [5.664, 1.878, 24.75], [3.91, 4.277, 22.744], [0.5, 3.863, 20.695], [8.415, 3.183, 18.92], [7.411, 4.278, 22.742], [3.913, 1.555, 22.936], [5.662, 4.319, 24.7], [3.912, 3.026, 24.327], [9.165, 1.878, 24.753], [2.161, 0.443, 23.222], [4.47, 6.331, 14.99], [5.664, 7.129, 24.75], [7.414, 3.026, 24.325], [2.164, 4.321, 24.706], [1.749, 4.172, 17.026], [2.649, 1.248, 17.281], [9.248, 6.595, 19.46], [9.03, 1.154, 17.198], [7.952, 4.378, 17.471], [9.041, 7.295, 16.101], [2.226, 2.836, 20.898], [5.973, 6.462, 15.869], [0.54, 9.097, 17.572], [9.424, 3.796, 16.515], [3.85, 0.268, 14.856], [10.12, 6.243, 15.232], [3.888, 7.73, 19.289], [0.632, 1.952, 13.496], [2.314, 6.637, 17.398], [3.377, 5.855, 13.662], [5.006, 8.762, 16.764], [6.417, 3.087, 17.645], [2.279, 5.31, 14.935], [9.947, 0.95, 14.256], [3.935, -0.075, 19.024], [8.497, 1.166, 15.43], [7.126, 2.363, 15.015], [5.929, 3.245, 15.947], [6.879, 4.86, 15.879], [7.301, 7.586, 15.897], [10.788, 5.418, 19.328], [3.663, -0.216, 16.682], [2.305, 1.725, 13.246], [9.586, 8.811, 16.712], [8.929, 6.211, 17.55], [0.538, 4.641, 15.633], [3.926, 2.52, 19.153], [3.395, 5.265, 16.632], [7.752, 8.315, 12.222], [7.637, 1.238, 12.037]]}, "run_times": ["melt and quench of 2 cells with the learned potential PET-MAD, 64 runs (180 atoms): 3,320 to 6,117 s each on 4 vCPUs (AMD EPYC, Intel Xeon).", "r²SCAN relaxation, 128 runs (180 atoms): 128 to 906 s each on 16 vCPUs (AMD EPYC, Intel Xeon).", "HSE06 single point, 4 runs (180 atoms): 454 to 671 s each on 16 vCPUs (AMD EPYC)."]}